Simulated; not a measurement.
{"step": "Mo(HCl)(NH2)Cl2* → Mo(NH2)Cl2* + HCl*", "face": "β-Mo₂N(001)", "about": "Part of a network of reactions for the thermal atomic layer deposition of Mo2N on itself. The slab was cut from the crystal at rev-vdW-DF2's lattice (a = 4.244, c = 7.987 Å), and is 10.3 Å thick, with its lowest 67% of atoms held and Mo and N outermost. In rev-vdW-DF2 it had the lowest surface energy of 12 endings with the film's own formula, of 8 low-index faces that aren't polar, each in its smallest cell. In rev-vdW-DF2's tests of this slab with Cl, CO and an adatom, a finer k-mesh than the energies' moved an energy of adsorption by up to 0.03 eV (1.3%), a wider cell (where the site was the same) by 0.01 eV (0.4%), and more held layers by 0.01 eV (0.6%), where the percentages are of those energies' mean size. In rev-vdW-DF2 3.5% of the bulk crystal's phonon modes are imaginary, down to 125i cm⁻¹, so it may distort, though this slab didn't. By that functional's static energies this ending would take up more N wherever the film is stable, so a lone fragment here binds to a face that would probably be partly covered. Vibrations are taken on a rigid slab, so by the reduced mass the stretch of a bond to one of its N, other than H's, can be a quarter or more too low. The film is taken to be this form of the crystal, though it may grow in another, or be amorphous.", "method": "Plane-wave PAW DFT in our DFT code. rev-vdW-DF2 made the structures and vibrations, from starts that learned potentials proposed, and r²SCAN+rVV10, optB88-vdW and RPBE are single points on those structures. optB88-vdW is close kin to rev-vdW-DF2, so their agreement shows little, and RPBE has no dispersion, so it binds large fragments too weakly. A star marks what is adsorbed. Each fragment is alone in its cell on a clean face, where a film that grows is crowded and rough. Energies are electronic, with no zero-point energy unless they say so. The slab is Mo72N36, with its lowest 72 atoms held, in a cell of 1.08 nm² by 30 Å, with a dipole correction. Its k-mesh is 2×2 shifted for structures and 3×3 shifted for energies, which are extrapolated from a Gaussian smearing of 0.2 eV. Each energy had a search for lower electronic states. rev-vdW-DF2's also tested for a magnet, and the other methods have spin only where it found one. Wavenumbers are with the slab held still, so by the reduced mass the stretch of a bond to one of its atoms is too low, by up to about half where that atom is much the lighter. Reactants and products are each at their lowest found, and apart, from runs that aren't among those timed here. Atoms count as bonded within 1.22 times the sum of their covalent radii plus 0.1 Å, and hollows of different stacking aren't told apart.", "search": "The learned potential PET-MAD began 36 scans and 80 guesses with the bonds half made, and refined the lowest, which it also tried at 24 other places. Another learned potential climbed from 32 copies of the lowest tops. A second search began from a low pose of Mo(HCl)(NH2)Cl2* that DFT had relaxed, and DFT also tried pulling that apart. DFT tried 2 of the lowest paths, and a lower one may exist. Moves between sites and conformers are taken to be faster than the step. One calculator jumped between all these structures, which is the likely cause of any warning on its trajectory's energy.", "known_errors": ["Against 15 barriers of small molecules on Ru, Rh, Ir and NiAl, derived from measurements (three are those of functionals that match molecular beams, one of them RPBE), the mean absolute error was 0.41 eV (46% of the mean size) in rev-vdW-DF2, 0.50 (55%) in r²SCAN+rVV10, 0.35 (39%) in optB88-vdW and 0.16 (18%) in RPBE. On average rev-vdW-DF2 put the 7 from the gas 0.56 eV (77%) too low, the 5 splittings on the surface 0.29 eV (31%) too low and the 3 recombinations 0.28 eV (22%) too high. In rev-vdW-DF2, 29 differences between them of over 0.2 eV (0.87 on average) were 58% off, and 86% had the right sign. So rev-vdW-DF2 missed our pass mark (0.2 eV and 25%, with differences under 50% off and 85% right in sign). RPBE met it. Trends between faces are barely tested. No measured case had a halogen, a precursor or a large ligand, or was on Mo or a silicide.", "In all 26 whole reactions that were checked against tabulated enthalpies (of metal halides, carbonyls and RuO₄), all four methods put the way from the gaseous precursor to the film too far uphill, by a mean 1.6 to 1.9 eV a molecule (47% to 57% of the mean size). Their spread doesn't show this error, and how it's shared among the steps is unknown.", "A random 162 steps were searched again on PET-MAD alone, about three times as hard and from another seed. In rev-vdW-DF2 its top was over 0.1 eV lower (about 14% of a typical barrier) in 24, and that much higher in 11. Only 10 of the lower ones were converged saddles that lead to the products, and those were at most 0.5 eV lower.", "As a test of the program alone, VASP made r²SCAN+rVV10 single points on the same structures for 1099 steps of smaller fragments without spin. Its barriers differed from our DFT code's by a mean 0.004 eV (0.6% of their mean size), and by at most 0.03."], "outcome": "The top is a saddle that was converged on DFT's forces, with a negative curvature along its mode. DFT relaxations from its two sides gave the structures before and after it. Those could stop at 0.05 eV/Å, so either may be a shelf and no true minimum.", "top_above_the_reactants_eV": {"r²SCAN+rVV10": 0.69, "RPBE": 0.58}, "reaction_energy_eV": {"rev-vdW-DF2": 0.08, "r²SCAN+rVV10": 0.1, "optB88-vdW": 0.07, "RPBE": 0.17, "range": "0.10 eV, 95% of their mean size (0.03 eV without RPBE)", "signs": "agree"}, "rates": {"about": "By transition-state theory, at kT/h over the highest in free energy of the top and the two sides, with no tunnelling, diffusion or count of equivalent paths. Where two fragments meet, a constant is per site, and is to be multiplied by both coverages. The adsorbate's atoms vibrate harmonically on a rigid slab, with imaginary modes and those under 50 cm⁻¹ raised to that, which understates the entropy of what is loosely bound.", "°C": [200, 300, 400], "forward": {"rev-vdW-DF2_zero_point_change_to_the_top_eV": -0.02, "rev-vdW-DF2_prefactor_over_the_top_at_300_°C_per_s": "4.0e+12", "log10_rate_constant_per_s": {"rev-vdW-DF2": [6.5, 7.6, 8.3], "r²SCAN+rVV10": [5.4, 6.7, 7.6], "optB88-vdW": [6.6, 7.6, 8.4], "RPBE": [6.6, 7.7, 8.4], "range": [1.2, 1.0, 0.8], "range_without_RPBE": [1.2, 0.9, 0.8]}}, "backward": {"rev-vdW-DF2_zero_point_change_to_the_top_eV": 0.0, "rev-vdW-DF2_prefactor_over_the_top_at_300_°C_per_s": "1.3e+12", "log10_rate_constant_per_s": {"rev-vdW-DF2": [6.6, 7.6, 8.3], "r²SCAN+rVV10": [5.9, 6.9, 7.7], "optB88-vdW": [6.7, 7.6, 8.3], "RPBE": [7.8, 8.5, 9.1], "range": [1.9, 1.6, 1.4], "range_without_RPBE": [0.8, 0.7, 0.6]}}}, "in_rev-vdW-DF2": {"apart": {"Mo(HCl)(NH2)Cl2*": "Mo to 4 Mo; Cl to 1 Mo (×2); N to 1 Mo", "Mo(NH2)Cl2*": "Mo to 4 Mo; Cl to 1 Mo (×2); N to 1 Mo", "HCl*": "Cl to 1 Mo"}, "along_the_path": {"before": {"eV_against_the_top_on_the_structures_mesh": -0.32, "parting_Mo1–Cl2_Å": 2.52, "bonded": "Mo to 4 Mo; Cl to 1 Mo (×2); N to 1 Mo"}, "top": {"eV_against_the_top_on_the_structures_mesh": 0.0, "parting_Mo1–Cl2_Å": 3.44, "bonded": "Mo to 4 Mo; Cl to 1 Mo (×2); N to 1 Mo"}, "after": {"eV_against_the_top_on_the_structures_mesh": -2.59, "parting_Mo1–Cl2_Å": 4.84, "bonded": "Mo to 4 Mo; Cl to 1 Mo (×3); H to 1 Mo; N to 1 Mo"}}, "at_the_top": {"bonds_to_the_slab_Å": {"Mo1–Mo(s)": [2.42, 2.86, 2.86, 3.0], "Cl4–Mo(s)": [2.52], "Cl5–Mo(s)": [2.51], "N6–Mo(s)": [2.1]}, "own_bonds_Å": {"Cl2–H3": 1.31, "Mo1–Cl4": 2.43, "Mo1–Cl5": 2.4, "Mo1–N6": 2.21, "N6–H7": 1.02, "N6–H8": 1.02}, "bader_charge_e": -0.84, "bader_charges_e": {"Mo1": 0.83, "Cl2": -0.35, "H3": 0.31, "Cl4": -0.6, "N6": -1.15, "H7": 0.35, "H8": 0.36}, "work_function_eV": {"clean": 4.15, "with_it": 4.07}, "d_band_centre_of_the_bonded_atoms_when_clean_eV": -0.3, "largest_move_of_a_slab_atom_Å": 0.29, "wavenumbers_cm-1": "62i 39 57 82 87 119 149 159 185 190 213 258 297 314 339 346 464 628 702 733 1480 2582 3328 3421", "structure_Å": "Mo1 0.00 0.00 1.67; Cl2 1.29 2.79 3.23; H3 0.01 2.81 2.92; Cl4 -1.78 1.54 2.27; Cl5 1.56 -1.73 2.26; N6 -1.55 -1.56 1.89; H7 -2.40 -1.24 2.37; H8 -1.21 -2.41 2.35; Mo(s) 1.16 1.15 -0.12; Mo(s) -1.66 -1.65 -0.20; Mo(s) 1.26 -1.72 -0.23; Mo(s) -1.71 1.26 -0.24"}}, "notes": ["Past the top further bonds part, to give MoH(NH2)Cl2* + Cl*, so the path doesn't end at the equation's products, and any backward rate follows only from detailed balance."], "run_times": ["a search for a fragment's poses with the learned potential PET-MAD (116 atoms): 1,516 s on 16 vCPUs (Intel Xeon).", "a search for a step's saddles with the learned potential PET-MAD, 2 runs (116 atoms): 2,994 to 3,278 s each on 16 vCPUs (AMD EPYC).", "rev-vdW-DF2 search for a saddle and its ends in our DFT code, with the learned potential PET-MAD choosing the steps, 3 runs (116 atoms): 525 to 4,400 s each on 16 vCPUs (AMD EPYC, Intel Xeon).", "rev-vdW-DF2 relaxation of a slab in our DFT code (108 atoms): 56 s on 16 vCPUs (AMD EPYC).", "rev-vdW-DF2 single point on a slab in our DFT code, with a search for lower electronic states, 2 runs (108 atoms): 44 to 733 s each on 16 vCPUs (AMD EPYC, Intel Xeon).", "r²SCAN+rVV10 single point on a slab in our DFT code, with a search for lower electronic states, 2 runs (108 to 116 atoms): 206 to 222 s each on 16 vCPUs (AMD EPYC).", "optB88-vdW single point on a slab in our DFT code, with a search for lower electronic states, 2 runs (108 to 116 atoms): 95 to 107 s each on 16 vCPUs (AMD EPYC, Intel Xeon).", "RPBE single point on a slab in our DFT code, with a search for lower electronic states, 2 runs (108 to 116 atoms): 61 to 78 s each on 16 vCPUs (AMD EPYC).", "searches for saddles and their ends with a learned potential, and not DFT (116 atoms): 36 s on one shared H100.", "rev-vdW-DF2 single point on a slab in our DFT code, with a search for lower electronic states (116 atoms): 353 s on 32 vCPUs (AMD EPYC).", "rev-vdW-DF2 force constants of an adsorbate by finite differences in our DFT code, 2 runs (116 atoms): 983 to 1,822 s each on 16 vCPUs (AMD EPYC, Intel Xeon)."]}